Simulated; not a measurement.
{"formula": "ZnGeF4", "space_group": "P-1", "property": "lattice thermal conductivity", "of": {"temperature_K": 300}, "method": {"name": "the phonons' Boltzmann equation with three-phonon, four-phonon and isotope scattering, and wave-like tunnelling between branches, on forces from r²SCAN+rVV10", "program": "The DFT code, phono3py 4.13 and FourPhonon 1.3, with our own scripts for the force constants", "known_error": "Our test against measurement left out runs that failed such a check."}, "notes": ["The crystal is taken as perfectly ordered, and any mixing of its elements on one kind of site, as in a solid solution, would usually lower the conductivity, and greatly if their masses differ widely.", "An element's sites are numbered in the order in which the structure lists them.", "Wavevectors q are in the reciprocal axes of the conventional cell.", "The remaining notes are on the crystal's structure and ground state.", "The gap of a halide in r²SCAN+rVV10 is typically 25 to 35% too narrow, by our tests."], "caution": "Some of these results are doubtful; see the notes after them.", "values": {"conductivity_W_per_m_K": null}, "structure": {"cell": {"a": 4.993, "b": 5.14, "c": 7.16, "alpha": 68.87, "beta": 66.49, "gamma": 85.5}, "sites": [["Zn", "1a", 0, 0, 0], ["Zn", "1e", 0.5, 0.5, 0], ["Ge", "2i", 0.2126, 0.7075, 0.5902], ["F", "2i", -0.0219, 1.0226, 0.287], ["F", "2i", 0.1668, 0.4464, 0.3099], ["F", "2i", 0.2179, 0.4126, 0.8584], ["F", "2i", 0.3863, 0.8674, 0.9058]], "relaxed_in": "r²SCAN+rVV10", "starting_structure": "a calculated one from the Alexandria database"}, "ground_state": {"method": "r²SCAN+rVV10", "program": "dft", "energy_above_hull_meV_per_atom": 76, "magnetic_order": "none"}, "notes_on_the_results": {"notes": ["The conductivity isn't settled, since much of the heat would pass by tunnelling between modes, which this method overestimates in a crystal of weakly bound layers, chains or molecules.", "The solution itself came to 1.53 W/(m K), as a mean over directions. That and the figures below may be far off, and count as no values. The force constants were fitted to the forces in 142 randomly displaced supercells, with Born charges found by perturbation theory with r²SCAN.", "By direction, the solution came to 1.58 W/(m K) along a, 1.79 along b and 1.29 along c, and its principal values are 1.19, 1.46 and 1.96. The lowest lies 8° from the normal to a and b. The lowest isn't settled, since much of it is tunnelling between modes, which this method overestimates across weakly bound layers or chains.", "The heat capacity is 2.76 MJ/(m³ K). In displacements as large as classical thermal motion's, the cubic forces are 21% of the harmonic ones. The strongest bonds set that figure, which says little of a loosely held atom. Over all the modes, most of which carry little heat, the phonons' widths are on average 7.4% of their frequencies. Four-phonon collisions make 14% of the scattering of those that carry the heat.", "Half of the heat is carried by phonons below 46 cm⁻¹, and nine tenths below 265, in a spectrum that reaches 599. Half is carried by free paths of over 7.1 nm, in modes that hold 1.1% of the heat capacity. Half is carried by phonons that are faster than 2.0 km/s, and half by those that live longer than 3.5 ps. These medians follow whichever modes still carry the heat, so more scattering can raise them.", "By frequency, in steps of 50 cm⁻¹ from zero, the shares of the heat are 57, 21, 6, 3, 2, 2, 2, 2 and 2%, with 3% above 450. By branch, counted from the lowest at each wavevector, the first 6 carry 21, 25, 25, 2, 2 and 2%, and the other 30 together 22%.", "These are the 8 modes with the largest shares of the heat on this mesh of 693 wavevectors, each with its number of equivalent wavevectors, its frequency, speed and lifetime, and their joint share: branch 3 at q = (0, 1/9, 0), ×2, 30 cm⁻¹, 4.0 km/s, 12 ps, 2.5%; branch 3 at q = (1/11, 0, −4/77), ×2, 30 cm⁻¹, 3.9 km/s, 12 ps, 2.3%; branch 3 at q = (0, 1/9, 1/7), ×2, 36 cm⁻¹, 4.0 km/s, 11 ps, 2.3%; branch 2 at q = (0, 1/9, 0), ×2, 19 cm⁻¹, 2.5 km/s, 24 ps, 1.9%; branch 3 at q = (1/11, 0, 1/11), ×2, 25 cm⁻¹, 4.2 km/s, 10 ps, 1.9%; branch 2 at q = (0, 0, 1/7), ×2, 19 cm⁻¹, 2.5 km/s, 20 ps, 1.6%; branch 3 at q = (−1/11, 1/9, 4/77), ×2, 46 cm⁻¹, 4.0 km/s, 7.4 ps, 1.4%; branch 3 at q = (0, 0, 1/7), ×2, 22 cm⁻¹, 2.9 km/s, 13 ps, 1.3%. The modes nearest Γ also stand for the longer waves that the mesh misses, so their shares, and those of the lowest frequencies, depend on the mesh.", "It would be 12% higher without four-phonon scattering, the same with one isotope of each element, and the same by relaxation times. Tunnelling between modes gives 29% of it, or 0.44 W/(m K), which is left out of the shares of the heat above. Our own correction for the longest sound waves, which phono3py's mesh samples poorly, gives 9% of the conductivity. In grains of 100 nm, whose walls scatter every phonon, it is 1.39 W/(m K), or 91% as much. That includes 0.45 W/(m K) of tunnelling, which was calculated again with the walls' scattering added to the modes' widths. Of the heat in those grains, tunnelling aside, half is carried below 49 cm⁻¹ and nine tenths below 300, and the lowest three branches carry 67%. Tunnelling isn't calculated again for the mean values without four-phonon scattering and with one isotope of each element, but is held at 0.44 W/(m K).", "By the fitted force constants, the lowest optical mode at Γ is 77 cm⁻¹, with 53% of its kinetic energy on F (34% on F4 and 10% on F1), 36% on Ge and 10% on Zn; and the lowest mode of the waves that double the cell, at q = (0, 0, 1/2), is 40 cm⁻¹, with 44% of its kinetic energy on F (18% on F4 and 12% on F1), 42% on Zn (25% on Zn2 and 17% on Zn1) and 13% on Ge. Under 40 cm⁻¹ the fit can be off by tens of cm⁻¹, and can hide a weak instability. A mode can be low because its atoms are heavy, so these shares needn't show which atom is held most loosely.", "At 300 K its phonons are strongly damped. Heat then also shifts their frequencies, which is left out, and can change the value by a third or more.", "A separate calculation of its harmonic spectrum, by frozen waves, found no imaginary mode at its own wavevectors."]}, "run_times": {"this_property": ["Drawing of randomly displaced supercells: 2 s on 4 vCPUs (AMD EPYC).", "r²SCAN+rVV10 single point, 116 runs: from 4 s (60 atoms, 6 k-points) to 14 s (60 atoms, 12 k-points) on 16 vCPUs (AMD EPYC), summing to 15 min.", "r²SCAN+rVV10 single point, 30 runs: from 10 s (36 atoms, 6 k-points) to 15 s (60 atoms, 3 k-points) on 4 vCPUs (AMD EPYC), summing to 6.5 min.", "r²SCAN DFPT permittivity and Born charges with their ground state (12 atoms, 72 k-points, further k-points of its own for the field's response): 15 s on 16 vCPUs (AMD EPYC).", "phono3py and FourPhonon, phonon Boltzmann transport with three-phonon scattering and randomly sampled four-phonon processes, after a fit of force constants to given forces (12 atoms, 693 three-phonon q-points): 10 min on 16 vCPUs (AMD EPYC).", "Together these used 7.1 vCPU-hours."]}}